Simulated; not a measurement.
{"formula": "Cu2CdGeTeS3", "space_group": "Cm", "property": "point defect", "of": {"defect": "S on Te's site"}, "method": {"name": "r²SCAN supercell at one k-point, searched from several starting structures in PBEsol, corrected for its size, and set against HSE06's band edges", "program": "VASP 6.6.1, with our DFT code for the band edges and the permittivity, and pydefect 0.10.1 for the correction"}, "notes": ["Charges from +2 to −2 were calculated, in a supercell of 48 atoms whose images lie 10.4 Å apart. There, at one mean-value k-point, away from Γ, VASP relaxed 16 defect structures with PBEsol, and then, with r²SCAN, the best at each charge that the defect held. A relaxation stops, often at its first step in the second functional, once it is predicted to gain under 4 meV more in the first or 8 meV in the second, and that gain is counted. One that runs out of steps may have up to 50 meV left. The size correction (after Kumagai and Oba) uses a static permittivity of 11.2 to 11.7 by axis, from our DFT code's perturbation theory with r²SCAN. That functional gives this crystal a direct gap of only 0.50 eV, so the permittivity is a rough one, from a coarse k-mesh that avoids the points of high symmetry.", "An electron that might trap itself beside it wasn't sought. Only the nearest neighbours are listed, so longer bonds may be left out.", "The remaining notes are on the crystal's structure and ground state.", "r²SCAN puts Cu's and Ag's filled d levels too high, so such a compound's gap is typically 0.6 to 1.1 eV too narrow, and can close."], "caution": "Some of these results are doubtful; see the notes after them.", "values": {"host_band_gap_eV": 1.2, "stable_charges": [0], "transition_levels": [], "formation_energy_with_fermi_level_at_valence_band_top_eV": {"0": -0.15, "-1": 1.55}, "formation_energy_with_fermi_level_in_mid_gap_eV": -0.15, "growth_for_these_energies": {"favours_the_defect": "most", "chemical_potentials_from_elements_at_0_K_eV": {"S": -0.51, "Te": 0.0}, "in_equilibrium_with": ["the phases into which the crystal would decompose, in its place", "solid CdTe from the Materials Project", "solid GeTe from Alexandria", "solid Cu₅Ge₂S₇ (structure by analogy)", "solid Cu₂CdGeS₄ from the Materials Project"]}}, "structure": {"cell": {"a": 8.033, "b": 7.992, "c": 6.672, "beta": 125.58}, "sites": [["Cu", "4b", 0, 0.2234, 0], ["Cd", "2a", 0.4881, 0, 0.4547], ["Ge", "2a", 0.9656, 0, 0.4669], ["Te", "2a", 0.3575, 0, 0.7596], ["S", "2a", 0.8784, 0, 0.7346], ["S", "4b", 0.3474, 0.2754, 0.2073]], "relaxed_in": "r²SCAN", "starting_structure": "a calculated one from the Open Quantum Materials Database"}, "ground_state": {"method": "r²SCAN", "program": "our DFT code", "energy_above_hull_meV_per_atom": 41, "magnetic_order": "none"}, "notes_on_the_results": {"notes": ["Its formation energy is below zero at every Fermi level, so either the crystal takes up this defect in bulk, or a competing phase that would limit it isn't listed.", "Aligned by the mean electrostatic potential, HSE06's valence-band top lies 0.57 eV below r²SCAN's, and its conduction-band bottom 0.12 eV above r²SCAN's, whose gap is 0.51 eV with the supercell's settings. These values leave out spin–orbit coupling, which hardly changes the ground state's gap. Unless it is said below, a deep level stays put while those edges move, so its depth changes by that edge's shift.", "The defect is neutral at every Fermi level, with no level in the gap. No negative state was found to be stable in the gap (though the crossing (0/−1) lies only 0.50 eV inside the conduction band).", "At a charge of 0, it has 1 Ge at 2.29 Å, 2 Cu at 2.35 Å and 1 Cd at 2.57 Å, where Te had 1 Ge at 2.56 Å, 2 Cu at 2.58 Å and 1 Cd at 2.78 Å.", "These energies put the crystal 41 meV per atom above its competing phases of other formulas, so it is taken as level with them, which narrows the chemical potentials' range or fixes them.", "With the Fermi level at the valence-band top, the formation energy is 3.34 eV at a charge of −2. By these runs that charge is never stable, and in a larger cell the defect may not keep it."], "on_the_method": {"known_error": "This sort of defect wasn't checked systematically, but donors' levels deeper than 0.1 eV were 0.4 eV from measured ones on average, and anion vacancies' 0.6 eV; formation energies were 0.5 eV off for Schottky and Frenkel pairs, nearly all in halides, and a like calculation of neutral oxygen vacancies was 0.8 eV off."}}, "run_times": {"this_property": ["Our DFT code, r²SCAN single point (8 atoms, 60 k-points): 6 s on 4 vCPUs (AMD EPYC).", "Our DFT code, HSE06 single point with band energies (8 atoms, 80 k-points, bands at 1 k-point): 44 s on 16 vCPUs (AMD EPYC).", "Our DFT code, r²SCAN single point with band energies (8 atoms, 5×5×5 k-mesh, bands at 4 k-points): 11 s on 4 vCPUs (AMD EPYC).", "Our DFT code, r²SCAN DFPT permittivity and Born charges with their ground state (8 atoms, 48 k-points): 69 s on 16 vCPUs (AMD EPYC).", "Our DFT code, r²SCAN DFPT Γ-point phonons with their ground state (8 atoms, 48 k-points): 9.9 min on 16 vCPUs (AMD EPYC).", "pydefect, finite-size charge corrections, 15 runs: 1 to 3 s each on 4 vCPUs (AMD EPYC), summing to 28 s.", "Its runs, timed or not, include those on the perfect crystal, and any on an element, but not those behind its hull of competing phases."]}}